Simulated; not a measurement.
{"material": "amorphous Hf₅₅Y₄₅ oxide", "family": "amorphous high-κ oxides", "design": {"base": "Hf", "second": "Y", "second_percent": 45, "third": null, "third_percent": 0, "fourth": null, "fourth_percent": 0, "nitrogen": 0}, "nominal_atomic_percent": {"Hf": 19.82, "O": 63.96, "Y": 16.22}, "method": "One cell of this glass, which learned potentials quenched from the melt and DFT then relaxed. One cell's values scatter about the glass's. Springs kept the hot anions from pairing. So fast a quench leaves more disorder than a real glass has, and the composition may really crystallise or unmix. VASP then calculated the cells in r²SCAN+rVV10 at one k-point, without spin. A cell counts as relaxed if no force is over 0.15 eV/Å. A learned potential proposes how the ions follow a strain or a field, and directions in which it slides are pinned. That can leave one cell's modulus a fifth too high. The moduli are Voigt's averages, an upper bound. Neighbours are counted within 1.32 times the cation's usual distance to its three nearest anions, and their means are over the cations. The mean bond length averages each kind of bond's median. The formation energy is from the elements' crystals and molecules, whose runs had their own cutoff and k-meshes, with no correction. The electrons' responses are plain r²SCAN's. The spectrum is of independent electrons on a finer mesh, with the empty bands raised by HSE06's shift. Tauc's line is fitted where α is 30,000 to 200,000 per cm, and no gap is given where it ends well below the cells' lowest transitions. The index is at 633 nm, from ε∞ in a finite field, with that spectrum's dispersion.", "check_against_measurements": {"summary": "Against measurements on dense films and bulk glasses of oxides and oxynitrides, this method's mean error, and its root-mean-square error in a change, were: density 1% low and 5% (45 cases); Young's modulus 18% low and 21% (29 cases); index 1% high and 3% (34 cases); dielectric constant κ 3% low and 37% (76 cases); Tauc gap 13% low and 23% (31 cases, and 1 with no value). Over amorphous materials of all sorts, they were 1% high and 2% for 50 bond lengths, and 1% high and 13% for 53 coordination numbers. No formation energy or thermal conductivity was compared.", "properties": {"density": {"bar": "met", "least_change_taken_as_resolved": "12%"}, "Young's modulus": {"bar": "missed, with an error in a change of 21% (23% among films), against a bar of 11% and 64% for predicting no change", "least_change_taken_as_resolved": "26%"}, "refractive index": {"bar": "missed, with an error in a change of 4.1% among films, against a bar of 3.5% and 19% for predicting no change", "least_change_taken_as_resolved": "7%"}, "dielectric constant κ": {"bar": "missed, with an error in a change of 37% (45% among films), against a bar of 15% and 90% for predicting no change", "least_change_taken_as_resolved": "57%"}, "Tauc gap": {"bar": "missed, with an error in a change of 23%, against a bar of 9% and 39% for predicting no change", "least_change_taken_as_resolved": "26%"}, "mean bond length": {"bar": "missed, with an error in a change of 2.7% among films, against a bar of 2% and 22% for predicting no change", "least_change_taken_as_resolved": "4%"}, "mean coordination number": {"bar": "missed, with an error in a change of 13% (15% among films), against a bar of 10% and 69% for predicting no change", "least_change_taken_as_resolved": "17%"}}}, "atoms_in_the_cell": {"Hf": 20, "O": 64, "Y": 16}, "density_g_per_cm3": 7.7, "youngs_modulus_gpa": 134.802, "mean_coordination": 6.389, "mean_bond_length_angstrom": 2.194, "formation_energy_ev_per_atom": -3.803, "static_dielectric_constant": 20.909, "refractive_index": 2.051, "tauc_gap_ev": 5.53, "bulk_modulus_gpa": 136.393, "shear_modulus_gpa": 50.477, "electronic_dielectric_constant": 4.086, "hse06_gap_between_levels_at_gamma_ev": 5.271, "failures": [], "structure_from_the_learned_potential": {"cubic_cell_side_angstrom": 10.945, "positions_angstrom": {"Hf": [[7.303, 8.742, 3.226], [6.392, 7.644, 8.219], [3.954, 10.265, 8.431], [2.484, 4.425, 1.089], [5.793, 5.957, 2.191], [4.141, 1.802, 6.16], [1.481, 9.294, 2.13], [10.113, 10.226, 4.252], [7.553, 0.939, 1.453], [10.794, 4.81, 6.304], [1.054, 1.99, 3.978], [5.05, 4.755, 6.889], [8.275, 5.957, 0.121], [9.094, 0.927, 8.861], [3.616, 1.348, 0.902], [8.117, 4.376, 8.246], [4.337, 10.311, 3.401], [7.644, 5.84, 5.043], [8.899, 3.658, 2.554], [1.907, 10.359, 5.952]], "O": [[5.17, 9.045, 7.322], [2.14, 2.494, 2.011], [10.817, 1.71, 9.306], [9.506, 5.337, 1.635], [5.947, 4.007, 8.602], [5.778, 1.8, 1.08], [2.607, 8.606, 6.626], [7.039, 4.653, 3.406], [3.913, 10.671, 5.493], [7.225, 6.115, 9.257], [10.679, 2.855, 2.691], [3.666, 3.178, 7.635], [3.904, 3.221, 10.791], [5.21, 0.856, 7.715], [9.363, 4.579, 4.476], [4.379, 3.631, 5.178], [2.163, 0.027, 7.916], [10.876, 9.633, 5.983], [7.362, 7.428, 1.498], [8.401, 0.688, 7.022], [6.653, 4.818, 0.72], [6.056, 1.556, 5.288], [6.208, 6.53, 6.383], [9.121, 6.049, 6.826], [7.71, 0.364, 10.396], [1.525, 5.553, 2.429], [9.414, 4.905, 9.739], [8.469, 10.111, 2.001], [3.238, 10.31, 1.532], [4.203, 4.644, 2.564], [7.904, 2.565, 9.064], [1.309, 10.814, 3.855], [1.1, 3.705, 5.035], [3.18, 8.796, 9.523], [4.626, 6.347, 8.357], [3.543, 6.009, 6.056], [9.807, 9.917, 9.189], [0.402, 10.614, 1.037], [5.834, 9.415, 4.505], [2.654, 5.621, 10.323], [4.562, 0.162, 10.204], [7.812, 8.734, 7.396], [7.704, 2.052, 3.233], [0.602, 7.72, 8.714], [10.833, 8.641, 3.176], [8.619, 7.352, 4.151], [0.932, 3.856, 10.874], [5.852, 9.881, 2.031], [8.223, 10.012, 4.644], [1.034, 4.954, 7.958], [2.158, 1.508, 5.708], [10.216, 1.264, 4.674], [0.711, 6.306, 5.218], [8.874, 2.328, 0.935], [6.351, 8.685, 9.942], [9.54, 7.452, 10.663], [1.332, 8.112, 0.592], [2.114, 1.207, 10.519], [3.142, 8.668, 3.587], [6.012, 7.021, 3.863], [4.654, 6.815, 0.83], [9.538, 3.376, 7.069], [4.093, 1.311, 3.082], [7.038, 4.145, 6.268]], "Y": [[9.882, 8.232, 7.388], [1.824, 2.896, 8.979], [4.905, 5.228, 10.175], [10.567, 6.481, 3.336], [1.014, 9.731, 9.945], [5.578, 2.861, 3.415], [2.492, 6.857, 7.985], [4.408, 7.964, 5.449], [2.605, 5.087, 4.353], [6.675, 10.461, 6.293], [8.328, 9.184, 10.864], [5.87, 1.968, 9.605], [4.622, 8.91, 0.33], [0.193, 1.889, 0.659], [8.319, 2.289, 5.549], [0.371, 6.1, 10.247]]}}, "structure_relaxed_by_dft": {"cubic_cell_side_angstrom": 10.907, "positions_angstrom": {"Hf": [[7.283, 8.706, 3.27], [6.377, 7.62, 8.199], [3.892, 10.235, 8.363], [2.483, 4.426, 1.061], [5.792, 5.958, 2.186], [4.108, 1.797, 6.097], [1.522, 9.234, 2.12], [10.041, 10.213, 4.072], [7.471, 0.873, 1.505], [10.764, 4.766, 6.257], [1.087, 1.974, 3.922], [5.028, 4.727, 6.86], [8.245, 5.928, 0.116], [9.036, 0.907, 8.856], [3.577, 1.355, 0.9], [8.091, 4.341, 8.215], [4.33, 10.316, 3.423], [7.629, 5.803, 5.045], [8.855, 3.611, 2.533], [1.819, 10.325, 5.929]], "O": [[5.158, 9.021, 7.315], [2.125, 2.509, 1.975], [10.755, 1.693, 9.277], [9.459, 5.293, 1.625], [5.922, 3.994, 8.569], [5.711, 1.792, 1.144], [2.597, 8.612, 6.635], [7.021, 4.645, 3.385], [3.864, 10.624, 5.49], [7.204, 6.08, 9.221], [10.655, 2.855, 2.669], [3.651, 3.175, 7.584], [3.894, 3.205, 10.734], [5.156, 0.872, 7.681], [9.329, 4.522, 4.468], [4.355, 3.64, 5.142], [2.072, 0.018, 7.91], [10.798, 9.606, 5.867], [7.346, 7.413, 1.519], [8.354, 0.694, 7.019], [6.628, 4.791, 0.721], [6.018, 1.531, 5.247], [6.193, 6.505, 6.367], [9.08, 6.0, 6.779], [7.663, 0.344, 10.412], [1.515, 5.549, 2.398], [9.386, 4.877, 9.7], [8.557, 10.078, 2.113], [3.275, 10.299, 1.553], [4.184, 4.642, 2.523], [7.864, 2.549, 9.068], [1.323, 10.767, 3.814], [1.122, 3.689, 4.992], [3.195, 8.765, 9.495], [4.617, 6.337, 8.323], [3.522, 5.994, 6.041], [9.754, 9.873, 9.177], [0.408, 10.579, 1.073], [5.808, 9.393, 4.508], [2.659, 5.626, 10.278], [4.53, 0.167, 10.155], [7.797, 8.692, 7.357], [7.656, 2.022, 3.234], [0.586, 7.708, 8.664], [10.848, 8.566, 3.15], [8.604, 7.316, 4.146], [0.936, 3.842, 10.803], [5.933, 9.973, 2.044], [8.206, 9.956, 4.684], [1.03, 4.93, 7.92], [2.103, 1.493, 5.709], [10.184, 1.259, 4.597], [0.701, 6.29, 5.201], [8.811, 2.279, 0.951], [6.385, 8.637, 9.938], [9.542, 7.41, 10.676], [1.371, 8.087, 0.565], [2.089, 1.183, 10.474], [3.176, 8.632, 3.56], [5.995, 7.007, 3.872], [4.663, 6.824, 0.822], [9.517, 3.34, 7.046], [3.986, 1.356, 3.175], [7.012, 4.111, 6.24]], "Y": [[9.864, 8.199, 7.282], [1.791, 2.858, 8.909], [4.896, 5.228, 10.14], [10.526, 6.435, 3.297], [1.001, 9.716, 9.899], [5.548, 2.867, 3.382], [2.483, 6.835, 7.966], [4.392, 7.945, 5.441], [2.604, 5.092, 4.318], [6.652, 10.428, 6.298], [8.351, 9.141, 10.877], [5.824, 1.967, 9.589], [4.634, 8.918, 0.313], [0.167, 1.892, 0.646], [8.309, 2.261, 5.514], [0.37, 6.067, 10.192]]}}, "run_times": ["melt and quench on the learned potential PET-MAD-S 1.6 (with VASP's single points, to correct its pressure), 6 runs (97 to 100 atoms): 3,590 to 10,285 s each on 4 vCPUs (AMD EPYC, Intel Xeon).", "r²SCAN+rVV10 relaxation in VASP, 6 runs (97 to 100 atoms): 322 to 1,553 s each on 16 vCPUs (AMD EPYC).", "r²SCAN response to a field in VASP, 4 runs (97 to 100 atoms): 1,778 to 2,303 s each on 16 vCPUs (AMD EPYC).", "r²SCAN+rVV10 force constants in VASP, 4 runs (97 to 100 atoms): 570 to 921 s each on 16 vCPUs (AMD EPYC, Intel Xeon).", "r²SCAN+rVV10 elastic constants in VASP, 6 runs (97 to 100 atoms): 1,120 to 1,999 s each on 16 vCPUs (AMD EPYC, Intel Xeon).", "HSE06 levels in VASP, 4 runs (97 to 100 atoms): 174 to 496 s each on 16 vCPUs (AMD EPYC, Intel Xeon).", "r²SCAN optical spectrum in VASP, 4 runs (97 to 100 atoms): 530 to 1,240 s each on 16 vCPUs (AMD EPYC, Intel Xeon)."]}